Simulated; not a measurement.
{"formula": "SnS2", "space_group": "P-3m1", "property": "Raman spectrum", "method": {"name": "harmonic modes at Γ, from force constants by displacements in r²SCAN+rVV10, and Born charges and Raman tensors by perturbation theory in r²SCAN, with Placzek's formula for a powder's areas at 532 nm and 300 K, off resonance", "program": "The DFT code, with our own scripts for the modes, their symmetries and their areas", "known_error": "In our tests on 40 insulators, half of 110 measured Raman lines were met within 1.4%, and nine in ten within 7%; the line of largest area was the one that is measured strongest in 8 of 10 crystals (whose spectra we took from memory), and no efficiency was set against a measured one."}, "notes": ["Strongest means of largest area. Widths aren't calculated, and a narrow line may stand taller.", "The values leave out spin–orbit coupling.", "The remaining notes are on the crystal's structure and ground state.", "The gap in r²SCAN+rVV10 is typically 20 to 30% too narrow, by our tests."], "caution": "Some of these results are doubtful; see the notes after them.", "structure": {"cell": {"a": 3.661, "c": 5.965}, "sites": [["Sn", "1a", 0, 0, 0], ["S", "2d", "1/3", "2/3", 0.2455]], "relaxed_in": "r²SCAN+rVV10", "starting_structure": "a calculated one from the Materials Project"}, "values": {"lines_allowed_by_symmetry": 2, "strongest_line_cm-1": 318, "strongest_line_percent_of_area": 99, "strongest_line_efficiency_1e-9_per_cm_per_sr": 6500, "total_efficiency_1e-9_per_cm_per_sr": 6500, "lines": [{"frequency_cm-1": 210, "symmetry": "Eg", "area_percent_of_strongest": 1, "kinetic_energy_and_motion": "S 100%"}, {"frequency_cm-1": 318, "symmetry": "A1g", "area_percent_of_strongest": 100, "kinetic_energy_and_motion": "S 100%"}], "optical_modes_by_where_symmetry_allows_them": {"Raman": "A1g + Eg", "infrared": "A2u + Eu"}, "mean_electronic_permittivity": 6.72}, "measured": ["The measured highest infrared-active phonon that isn't an LO mode is 339 cm⁻¹, at room temperature, by far-infrared reflectivity, on a single crystal (Mitrinovic, Fizika, 1978).", "A measured frequency includes anharmonicity, which a harmonic one leaves out, and a mode that the measurement doesn't see can lie higher.", "Measured: electronic permittivity 7.6 (in the basal plane, infrared reflectivity).", "Measured: electronic permittivity 5.7 (along c)."], "ground_state": {"method": "r²SCAN+rVV10", "program": "dft", "energy_above_hull_meV_per_atom": 0, "magnetic_order": "none"}, "notes_on_the_results": {"notes": ["The Raman tensors hadn't quite settled with the k-points and the real-space grids. The DFT code bounds their error by 15% of the largest entry, and a strength goes as their square.", "With a least direct gap of only 2.20 eV in r²SCAN+rVV10, the Raman strengths are rough, and in our test a gap of 1.2 eV gave ZnO the wrong strongest line. They grow fast as a gap narrows, so any error in the gap shows in them, and a laser of 2.33 eV that is near the real gap, or above it, gives other strengths, by resonance.", "A separate calculation of its harmonic spectrum, by frozen waves, found no imaginary mode at its own wavevectors."]}, "run_times": {"this_property": ["r²SCAN+rVV10 finite-difference Γ-point phonons with their ground state (3 atoms, 243 k-points): 32 s on 4 vCPUs (AMD EPYC).", "r²SCAN DFPT permittivity and Born charges with their ground state (3 atoms, 243 k-points, 400-point k-mesh for the field's response in a reduced basis): 43 s on 4 vCPUs (AMD EPYC).", "r²SCAN DFPT Raman tensors and χ⁽²⁾ with their ground state, 2 runs (3 atoms, 600-point k-mesh for the field's response in a reduced basis): 2.4 min (196 k-points) and 3.0 min (405 k-points) on 16 vCPUs.", "Together these used 91 vCPU-minutes."]}}